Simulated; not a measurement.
{"material": "Ti₃Sb on F-terminated diamond(110)", "family": "contacts to diamond", "design": {"semiconductor": "diamond", "face": "(110)", "contact": "Ti3Sb", "termination": "F"}, "name": "Ti₃Sb on F-terminated diamond(110)", "semiconductor": "diamond", "semiconductor_face": "(110)", "contact": "Ti3Sb", "contact_structure": "relaxed from COD 1531827", "contact_space_group": "Pm-3n", "spin": "none, so any magnetic order is left out", "terminating_element": "F", "segregated_element": null, "method": "Periodic cells of alternating semiconductor and contact, each with two interfaces and its own orientation of the contact, which takes the strain. The learned potential PET-MAD chose each cell's endings and arrangement. Our DFT code then relaxed all but the semiconductor's middle in r²SCAN (PAW, 480 eV). A barrier joins r²SCAN's Fermi level to the bulk's HSE06 band edges through the electrostatic potential in that middle, with spin–orbit coupling in the valence edge. It and the interface energy are means of the cell's two interfaces. The interface energy is against the bulk semiconductor and the strained contact, whose strain energy is the learned potential's, at the chemical potentials given, which are in the middle of any range that is left free, and against the pure element for any added atoms. That with no reservoir has each cell at the potentials that favour it least, of those that the two crystals allow. A relaxation has settled once its forces are under 0.12 eV/Å and the next step promises under 0.03 eV, or once they are under 0.35 eV/Å and two steps have gained under 0.03 eV.", "check_against_measurements": {"summary": "This method failed its comparison with measurements on such contacts. Against published hole barriers of 38 contacts on bare or terminated diamond, it was 0.62 eV off (root mean square), and 0.31 eV too high on average. The difference between two contacts or terminations was 0.66 eV off, which ties with the 0.67 eV of predicting none. Compounds and interface energies are unchecked. That comparison came before terminated faces were made to keep their order, and a rerun of most of those cases was no better. The calculated gap is 5.30 eV, against a measured 5.47 (as quoted by Baumann and Nemanich, Journal of Applied Physics 83, 2072, 1998). So these values are this method's, and aren't known to be a real contact's.", "properties": {}}, "notes": ["with one cell, the barrier is that of the arrangement found, and another search could give a different one", "the interface energy includes the added atoms' binding, against their own gas or crystal, so it can be negative", "every interface is clean and at 0 K; the search lets the outer 3 to 4 Å of each crystal mix, which for a reactive metal can take up most or all of the contact, as that may be only 11 Å thick", "the search is short and can miss the lowest arrangement, and the barriers have no image lowering or band bending", "the k-mesh is shifted to leave out the zone's centre, so states at a band's very edge aren't sampled; a negative barrier means that the Fermi level lies in the band, and its size is rough", "VASP supplied the band edges' small steps from the k-mesh to the true extrema, and the spin–orbit shift", "each face has one terminating atom for each of its outer atoms, and the search favoured arrangements that keep that layer on it under the contact"], "caution": "Some of these results are doubtful; see the notes after them.", "electron_barrier_eV": 0.39, "hole_barrier_eV": 4.9, "hse06_band_gap_eV": 5.3, "interface_energy_J_per_m2": -3.75, "interface_energy_with_no_reservoir_J_per_m2": -3.49, "values_are": "means over the cells", "cells_without_a_result": 0, "barrier_standard_error_eV": 0.23, "barrier_standard_error_is": "from the 0.23 eV by which such a contact's cells usually scatter", "chemical_potentials_against_the_elements_eV": {"C": 0.0, "Ti": -0.29, "Sb": -0.87}, "cells": [{"contact_face": "(110)", "contact_strains_percent": [-3.2, -3.2], "area_angstrom2": 35.9, "formula": "C120F16Sb8Ti20", "electron_barrier_eV": 0.39, "hole_barrier_eV": 4.9, "interface_energy_J_per_m2": -3.75, "rough_electron_barriers_at_the_semiconductors_upper_and_lower_faces_from_the_field_in_its_middle_eV": [0.44, 0.34], "k_mesh": [6, 4, 1], "largest_force_eV_per_angstrom": 0.274, "relaxation_settled": false, "thickest_mixed_layer_angstrom": 0.0, "contact_atoms": 28, "contact_atoms_over_3.6_angstrom_from_the_semiconductors": 27, "structure_from_the_learned_potential": {"lattice_angstrom": [[5.035, 0.0, 0.0], [0.0, 7.121, 0.0], [-0.022, -0.007, 37.06]], "species": ["Ti", "Ti", "Ti", "Ti", "Sb", "Sb", "Ti", "F", "F", "F", "F", "F", "F", "F", "F", "C", "C", "C", "C", "C", "C", "C", "C", "C", "C", "C", "C", "C", "C", "C", "C", "C", "C", "C", "C", "C", "C", "C", "C", "C", "C", "C", "C", "C", "C", "C", "C", "C", "C", "C", "C", "C", "C", "C", "C", "C", "C", "C", "C", "C", "C", "C", "C", "C", "C", "C", "C", "C", "C", "C", "C", "C", "C", "C", "C", "C", "C", "C", "C", "C", "C", "C", "C", "C", "C", "C", "C", "C", "C", "C", "C", "C", "C", "C", "C", "C", "C", "C", "C", "C", "C", "C", "C", "C", "C", "C", "C", "C", "C", "C", "C", "C", "C", "C", "C", "C", "C", "C", "C", "C", "C", "C", "C", "C", "C", "C", "C", "C", "C", "C", "C", "C", "C", "C", "C", "F", "F", "F", "F", "F", "F", "F", "F", "Ti", "Sb", "Sb", "Ti", "Ti", "Ti", "Ti", "Ti", "Ti", "Sb", "Sb", "Ti", "Ti", "Ti", "Ti", "Ti", "Ti", "Sb", "Sb", "Ti", "Ti"], "cartesian_positions_angstrom": [[2.541, 6.608, -15.387], [5.035, 6.607, -15.39], [1.272, 2.024, -14.463], [3.789, 4.038, -14.43], [3.79, 1.34, -13.533], [1.27, 4.828, -13.512], [3.78, 5.947, -12.504], [0.022, 6.614, -10.75], [2.502, 6.608, -10.747], [5.024, 3.056, -10.68], [2.537, 3.06, -10.678], [3.774, 4.784, -10.64], [1.26, 4.757, -10.57], [1.257, 1.211, -10.573], [3.786, 1.175, -10.533], [2.517, 6.189, -9.398], [0.003, 6.193, -9.398], [3.779, 5.363, -9.377], [2.52, 2.628, -9.381], [5.037, 2.631, -9.381], [1.261, 5.362, -9.36], [1.26, 1.799, -9.353], [3.782, 1.796, -9.329], [0.001, 0.022, -8.189], [2.521, 0.019, -8.188], [2.517, 3.579, -8.187], [3.777, 4.439, -8.178], [5.04, 3.579, -8.186], [1.262, 0.88, -8.167], [1.261, 4.447, -8.163], [3.778, 0.88, -8.153], [3.781, 5.345, -6.921], [0.004, 6.232, -6.925], [2.519, 6.225, -6.924], [2.522, 2.666, -6.919], [0.003, 2.669, -6.918], [1.262, 1.78, -6.912], [1.259, 5.344, -6.913], [3.779, 1.776, -6.908], [2.519, 0.004, -5.666], [5.041, 0.004, -5.663], [1.263, 4.45, -5.66], [3.776, 4.45, -5.666], [3.78, 0.886, -5.66], [-0.0, 3.565, -5.666], [1.263, 0.886, -5.662], [2.521, 3.561, -5.663], [1.26, 5.343, -4.405], [2.518, 6.226, -4.409], [5.039, 6.227, -4.407], [3.778, 1.779, -4.399], [0.002, 2.668, -4.409], [2.519, 2.663, -4.408], [3.779, 5.341, -4.409], [1.258, 1.78, -4.408], [0.0, 0.0, -3.147], [3.777, 4.451, -3.147], [0.0, 3.561, -3.147], [3.777, 0.89, -3.147], [2.518, 0.0, -3.147], [1.259, 4.451, -3.147], [2.518, 3.561, -3.147], [1.259, 0.89, -3.147], [1.259, 1.78, -1.888], [0.0, 6.231, -1.888], [1.259, 5.341, -1.888], [0.0, 2.67, -1.888], [3.777, 1.78, -1.888], [2.518, 6.231, -1.888], [3.777, 5.341, -1.888], [2.518, 2.67, -1.888], [2.518, 3.561, -0.629], [1.259, 0.89, -0.629], [2.518, 0.0, -0.629], [1.259, 4.451, -0.629], [0.0, 3.561, -0.629], [3.777, 0.89, -0.629], [0.0, 0.0, -0.629], [3.777, 4.451, -0.629], [3.777, 5.341, 0.629], [2.518, 2.67, 0.629], [3.777, 1.78, 0.629], [2.518, 6.231, 0.629], [1.259, 5.341, 0.629], [0.0, 2.67, 0.629], [1.259, 1.78, 0.629], [0.0, 6.231, 0.629], [0.0, 0.0, 1.888], [3.777, 4.451, 1.888], [0.0, 3.561, 1.888], [3.777, 0.89, 1.888], [2.518, 0.0, 1.888], [1.259, 4.451, 1.888], [2.518, 3.561, 1.888], [1.259, 0.89, 1.888], [1.259, 1.78, 3.147], [0.0, 6.231, 3.147], [1.259, 5.341, 3.147], [0.0, 2.67, 3.147], [3.777, 1.78, 3.147], [2.518, 6.231, 3.147], [3.777, 5.341, 3.147], [2.518, 2.67, 3.147], [3.774, 4.45, 4.402], [-0.003, 3.567, 4.41], [1.26, 0.894, 4.402], [2.518, 3.564, 4.407], [2.519, 0.01, 4.412], [1.261, 4.446, 4.412], [0.004, 0.009, 4.409], [3.78, 0.893, 4.407], [3.776, 5.344, 5.655], [1.258, 1.784, 5.647], [5.037, 6.226, 5.666], [2.519, 6.226, 5.673], [0.0, 2.672, 5.668], [2.52, 2.668, 5.666], [1.259, 5.344, 5.671], [3.781, 1.781, 5.664], [1.258, 0.876, 6.897], [3.776, 4.444, 6.908], [3.774, 0.88, 6.916], [1.261, 4.437, 6.925], [-0.004, 0.016, 6.938], [5.037, 3.583, 6.936], [2.52, 3.576, 6.938], [2.517, 0.019, 6.938], [1.26, 1.8, 8.065], [3.777, 1.799, 8.101], [3.776, 5.369, 8.1], [5.039, 2.63, 8.126], [2.517, 2.625, 8.13], [1.261, 5.37, 8.118], [2.519, 6.197, 8.147], [5.033, 6.191, 8.146], [1.268, 1.168, 9.262], [3.779, 1.206, 9.316], [3.77, 4.773, 9.319], [1.265, 4.795, 9.387], [2.502, 3.066, 9.428], [0.014, 3.066, 9.422], [2.538, 6.609, 9.497], [5.009, 6.62, 9.495], [1.249, 5.946, 11.248], [3.768, 4.825, 12.254], [1.249, 1.338, 12.273], [1.251, 4.034, 13.17], [3.767, 2.014, 13.203], [2.496, 6.604, 14.132], [0.004, 6.602, 14.132], [3.767, 3.953, 14.978], [1.251, 2.156, 14.993], [3.767, 1.271, 15.998], [1.25, 4.829, 16.008], [3.769, 5.684, 16.996], [1.249, 0.421, 17.013], [2.51, 3.049, 17.901], [5.027, 3.046, 17.901], [3.767, 0.42, 18.79], [1.25, 5.684, 18.806], [3.766, 4.829, 19.791], [1.25, 1.269, 19.801], [3.77, 2.156, 20.808], [1.247, 3.953, 20.826]]}, "structure_relaxed_in_r2scan": {"lattice_angstrom": [[5.035, 0.0, 0.0], [0.0, 7.121, 0.0], [-0.017, -0.042, 37.718]], "species": ["Ti", "Ti", "Ti", "Ti", "Sb", "Sb", "Ti", "F", "F", "F", "F", "F", "F", "F", "F", "C", "C", "C", "C", "C", "C", "C", "C", "C", "C", "C", "C", "C", "C", "C", "C", "C", "C", "C", "C", "C", "C", "C", "C", "C", "C", "C", "C", "C", "C", "C", "C", "C", "C", "C", "C", "C", "C", "C", "C", "C", "C", "C", "C", "C", "C", "C", "C", "C", "C", "C", "C", "C", "C", "C", "C", "C", "C", "C", "C", "C", "C", "C", "C", "C", "C", "C", "C", "C", "C", "C", "C", "C", "C", "C", "C", "C", "C", "C", "C", "C", "C", "C", "C", "C", "C", "C", "C", "C", "C", "C", "C", "C", "C", "C", "C", "C", "C", "C", "C", "C", "C", "C", "C", "C", "C", "C", "C", "C", "C", "C", "C", "C", "C", "C", "C", "C", "C", "C", "C", "F", "F", "F", "F", "F", "F", "F", "F", "Ti", "Sb", "Sb", "Ti", "Ti", "Ti", "Ti", "Ti", "Ti", "Sb", "Sb", "Ti", "Ti", "Ti", "Ti", "Ti", "Ti", "Sb", "Sb", "Ti", "Ti"], "cartesian_positions_angstrom": [[2.547, 6.758, -15.743], [5.027, 6.759, -15.742], [1.268, 2.111, -14.812], [3.786, 4.143, -14.766], [3.786, 1.456, -13.836], [1.269, 4.919, -13.82], [3.788, 6.024, -13.01], [-0.006, 6.577, -10.762], [2.505, 6.581, -10.762], [5.043, 3.032, -10.689], [2.533, 3.024, -10.692], [3.768, 4.749, -10.583], [1.251, 4.724, -10.542], [1.269, 1.174, -10.543], [3.784, 1.156, -10.518], [2.514, 6.194, -9.416], [-0.003, 6.193, -9.415], [3.773, 5.366, -9.38], [2.523, 2.625, -9.401], [5.041, 2.627, -9.399], [1.255, 5.361, -9.369], [1.264, 1.791, -9.357], [3.783, 1.792, -9.342], [0.0, 0.014, -8.203], [2.519, 0.012, -8.203], [2.518, 3.579, -8.199], [3.776, 4.445, -8.179], [5.036, 3.581, -8.199], [1.26, 0.875, -8.171], [1.26, 4.446, -8.17], [3.777, 0.877, -8.162], [3.777, 5.341, -6.921], [-0.001, 6.229, -6.93], [2.518, 6.228, -6.929], [2.519, 2.669, -6.931], [0.001, 2.67, -6.931], [1.259, 1.777, -6.92], [1.258, 5.341, -6.918], [3.778, 1.778, -6.916], [2.518, -0.0, -5.668], [5.037, -0.0, -5.667], [1.259, 4.453, -5.664], [3.776, 4.449, -5.666], [3.777, 0.891, -5.661], [0.001, 3.56, -5.67], [1.259, 0.892, -5.663], [2.516, 3.56, -5.669], [1.259, 5.341, -4.405], [2.518, 6.231, -4.406], [5.035, 6.231, -4.406], [3.777, 1.779, -4.405], [-0.0, 2.671, -4.408], [2.518, 2.67, -4.407], [3.776, 5.34, -4.406], [1.259, 1.779, -4.404], [0.0, 0.0, -3.147], [3.777, 4.451, -3.147], [0.0, 3.561, -3.147], [3.777, 0.89, -3.147], [2.518, 0.0, -3.147], [1.259, 4.451, -3.147], [2.518, 3.561, -3.147], [1.259, 0.89, -3.147], [1.259, 1.78, -1.888], [0.0, 6.231, -1.888], [1.259, 5.341, -1.888], [0.0, 2.67, -1.888], [3.777, 1.78, -1.888], [2.518, 6.231, -1.888], [3.777, 5.341, -1.888], [2.518, 2.67, -1.888], [2.518, 3.561, -0.629], [1.259, 0.89, -0.629], [2.518, 0.0, -0.629], [1.259, 4.451, -0.629], [0.0, 3.561, -0.629], [3.777, 0.89, -0.629], [0.0, 0.0, -0.629], [3.777, 4.451, -0.629], [3.777, 5.341, 0.629], [2.518, 2.67, 0.629], [3.777, 1.78, 0.629], [2.518, 6.231, 0.629], [1.259, 5.341, 0.629], [0.0, 2.67, 0.629], [1.259, 1.78, 0.629], [0.0, 6.231, 0.629], [0.0, 0.0, 1.888], [3.777, 4.451, 1.888], [0.0, 3.561, 1.888], [3.777, 0.89, 1.888], [2.518, 0.0, 1.888], [1.259, 4.451, 1.888], [2.518, 3.561, 1.888], [1.259, 0.89, 1.888], [1.259, 1.78, 3.147], [0.0, 6.231, 3.147], [1.259, 5.341, 3.147], [0.0, 2.67, 3.147], [3.777, 1.78, 3.147], [2.518, 6.231, 3.147], [3.777, 5.341, 3.147], [2.518, 2.67, 3.147], [3.775, 4.453, 4.406], [-0.003, 3.56, 4.409], [1.258, 0.893, 4.402], [2.519, 3.559, 4.409], [2.517, -0.001, 4.411], [1.259, 4.45, 4.406], [-0.0, -0.001, 4.41], [3.776, 0.893, 4.406], [3.776, 5.341, 5.66], [1.257, 1.779, 5.658], [5.035, 6.228, 5.671], [2.517, 6.228, 5.672], [-0.002, 2.673, 5.673], [2.517, 2.671, 5.672], [1.258, 5.34, 5.664], [3.776, 1.778, 5.664], [1.257, 0.878, 6.902], [3.775, 4.447, 6.911], [3.773, 0.873, 6.911], [1.258, 4.446, 6.922], [-0.001, 0.013, 6.946], [5.034, 3.58, 6.946], [2.516, 3.579, 6.946], [2.514, 0.012, 6.948], [1.254, 1.792, 8.081], [3.774, 1.787, 8.096], [3.776, 5.365, 8.111], [5.03, 2.625, 8.15], [2.515, 2.623, 8.152], [1.259, 5.37, 8.123], [2.518, 6.194, 8.162], [5.035, 6.194, 8.16], [1.251, 1.137, 9.246], [3.767, 1.146, 9.27], [3.77, 4.704, 9.27], [1.264, 4.721, 9.309], [2.507, 3.013, 9.449], [0.004, 3.015, 9.447], [2.531, 6.55, 9.537], [5.032, 6.551, 9.545], [1.251, 5.988, 11.659], [3.768, 4.886, 12.514], [1.25, 1.411, 12.526], [1.25, 4.103, 13.437], [3.768, 2.075, 13.492], [2.491, 6.718, 14.428], [0.012, 6.717, 14.428], [3.77, 4.021, 15.242], [1.252, 2.233, 15.239], [3.77, 1.358, 16.305], [1.252, 4.898, 16.3], [3.77, 5.76, 17.266], [1.252, 0.472, 17.294], [2.511, 3.13, 18.197], [5.03, 3.128, 18.197], [3.771, 0.474, 19.1], [1.254, 5.756, 19.128], [3.772, 4.898, 20.096], [1.254, 1.355, 20.092], [3.771, 2.228, 21.164], [1.254, 4.022, 21.16]]}}], "notes_on_the_results": {"notes": ["the relaxation of cell 1 stopped before it had settled, so those values aren't a fully relaxed interface's", "at electron barriers under 0.36 eV the Fermi level is inside r²SCAN's own conduction band, whose electrons may hold the barrier up", "the search could add or remove atoms at the chemical potentials given, as if from a reservoir, and the interface energy includes what that gained; had the two crystals been their only source, with pure elements left over, the same cells would give −3.49 J/m², or less if those elements reacted in turn"]}, "run_times": ["structure search with the learned potential PET-MAD, 3 runs (164 to 229 atoms): 1,257 to 2,191 s each on 16 vCPUs (AMD EPYC).", "r²SCAN relaxation in our DFT code (164 atoms): 622 s on 16 vCPUs (Intel Xeon).", "r²SCAN single point in our DFT code (164 atoms): 862 s on 16 vCPUs (Intel Xeon)."]}